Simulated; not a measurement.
{"formula": "Ca2Ru5Ga9", "space_group": "I4/mmm", "property": "orbital make-up of the electronic states", "method": {"name": "r²SCAN, with Löwdin's projections of the states", "program": "our DFT code", "known_error": "In our tests on 61 crystals, our DFT code and VASP agreed within 0.05 eV on a centre and 1 point on a share nine times in ten, but another choice of orbitals often changes a share by 10 to 60% of itself, and typically moves a centre by 0.1 eV, or by 0.3 for an early metal's d and 0.7 for a metal's p."}, "notes": ["Our DFT code projects the states on free atoms' orbitals, made orthogonal by Löwdin's method, and our own script averages over energy, so counts and shares are approximate.", "A shell's centre is the mean energy of the middle 80% of its filled states, over all its element's atoms, and its marks are the means around their 10% and 90% points. Its count includes its share of the bonds, so a formally empty shell has one too.", "Energies are from the Fermi level, and states are counted down to −12 eV, or −17 for Ga 4s and Ga 4p. A shell may have gaps between its marks, so its centre is a mean and needn't be a level. Weight in a distant band can pull a mark far out, and the centre too.", "Densities of states are of both spins, and are converged to about 5%, except beside narrow peaks and in dips. Those at the Fermi level are averaged over about 0.1 eV, so beside a steep edge they take in its tail.", "The rest of the states lies in shells that aren't named, such as most elements' outer s, or in no orbital, as between the atoms. Most metals' empty p shells aren't projected on, so their neighbours' counts and shares take in part of that weight.", "The empty d shell of Ca is projected on for the shares, and not for the counts.", "The d shell of Ca is wide enough to take in part of the neighbours' states, so its weight at the Fermi level can be too high."], "values": {"filled_shells": {"Ru 4d": {"electrons_per_atom": 7.5, "centre_eV": -2.16, "lower_mark_eV": -4.6, "upper_mark_eV": -0.8}, "Ga 4s": {"electrons_per_atom": 1.1, "centre_eV": -6.91, "lower_mark_eV": -9.6, "upper_mark_eV": -2.9}, "Ga 4p": {"electrons_per_atom": 2.2, "centre_eV": -3.53, "lower_mark_eV": -7.8, "upper_mark_eV": -0.9}}, "states_at_the_fermi_level_per_eV_per_atom": 0.25, "mean_states_per_eV_per_atom_in_ranges_from_the_fermi_level": {"−1.5 to 0 eV": 0.74, "−0.3 to 0 eV": 0.32, "0 to 0.3 eV": 0.25, "0 to 1.5 eV": 0.35}, "shares_at_the_fermi_level_percent": {"Ru 4d": 46, "Ga 4p": 35, "Ca 3d": 12, "Ga 4s": 3, "the rest": 4}, "states_at_the_fermi_level_per_eV_per_atom_of_its_element": {"Ca 3d": 0.24, "Ru 4d": 0.37, "Ga 4s": 0.014, "Ga 4p": 0.16}}, "structure": {"cell": {"a": 6.164, "c": 13.273}, "sites": [["Ca", "4c", 0, 0.5, 0], ["Ru", "2a", 0, 0, 0], ["Ru", "4d", 0, 0.5, 0.25], ["Ru", "4e", 0, 0, 0.3185], ["Ga", "2b", 0, 0, 0.5], ["Ga", "16m", 0.2093, 0.2093, 0.1488]], "relaxed_in": "r²SCAN", "starting_structure": "a calculated one, made by putting other elements into a structure from the Materials Project or the Crystallography Open Database and relaxing it with the learned potential PET-OMat"}, "ground_state": {"method": "r²SCAN", "program": "our DFT code", "energy_above_hull_meV_per_atom": 0, "magnetic_order": "none"}, "notes_on_the_results": {"notes": ["Within 1.5 eV of the Fermi level the density of states, per eV and atom and averaged over about 0.1 eV, is highest (1.25) at −1.35 eV. Within 1.5 eV of the Fermi level it is lowest (0.16) at +0.30 eV."]}, "run_times": {"this_property": ["Our DFT code, r²SCAN single point with density of states, 2 runs (16 atoms, 7×7×7 k-mesh, 12×12×12 k-mesh for the density of states): 33 to 90 s each on 16 vCPUs.", "Of these, the runs added for the analysis of the shells (methods run: r²SCAN) used 8.8 vCPU-minutes.", "Of these, the runs added for the analysis of the Fermi level (methods run: r²SCAN) used 24 vCPU-minutes.", "A calculation may also rest on runs that weren't added for it."]}}